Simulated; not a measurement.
{"formula": "LaMgGa2Al", "space_group": "I-4m2", "property": "relaxed structure and formation energy", "method": {"name": "r²SCAN", "program": "dft", "known_error": "On alloys and other crystals with few anions or none in our tests, it missed measured formation enthalpies by 0.05 eV per atom and volumes by 1.5% on average. Its competing phases and elements may have used any of our builds. Put on one zero, their energies agreed within 0.13 meV per atom in nine of ten, but about one magnetic run in fifty ended in another state."}, "notes": ["A learned potential took the relaxation's first steps, and DFT finished it. No distortion of lower symmetry was looked for, except any that an order of spins or orbitals brings, so the crystal may be unstable against one.", "The hull is built from a list of measured and predicted phases of these elements, in the same method. Most of those were relaxed by a learned potential and then loosely by DFT, which in a few left the potential's cell as it was.", "The states at the Fermi level are averaged over about 0.1 eV.", "Our list of phases has no other structure of this formula, so none was compared."], "structure": {"cell": {"a": 4.358, "c": 11.257}, "sites": [["La", "2a", 0, 0, 0], ["Mg", "2c", 0, 0.5, 0.25], ["Ga", "4e", 0, 0, 0.389], ["Al", "2d", 0, 0.5, 0.75]], "relaxed_in": "r²SCAN", "before_relaxation": {"source": "a calculated one from the Open Quantum Materials Database", "space_group": "I-4m2", "cell": {"a": 4.354, "c": 11.364}, "sites": [["La", "2a", 0, 0, 0], ["Mg", "2c", 0, 0.5, 0.25], ["Ga", "4e", 0, 0, 0.3893], ["Al", "2d", 0, 0.5, 0.75]]}}, "values": {"formation_energy_eV_per_atom": -0.553, "energy_above_hull_meV_per_atom": 0, "cohesive_energy_eV_per_atom": 3.54, "band_gap_eV": 0.0, "states_at_fermi_level_per_eV_per_atom": 0.47, "unenhanced_sommerfeld_coefficient_mJ_per_K2_per_mol_of_atoms": 1.11, "density_g_per_cm3": 5.12, "volume_Å3_per_atom": 21.38, "magnetic_order": "none", "dimensions_of_bonding": 3, "is_polar": false, "nearest_neighbours_Å": {"Ga–Ga": 2.5, "Ga–Al": 2.68, "Mg–Ga": 2.68, "La–Ga": 3.33}, "neighbours": {"La": "8 Ga at 3.33 Å, 4 Mg at 3.56 Å and 4 Al at 3.56 Å", "Mg": "4 Ga at 2.68 Å, 4 Al at 3.08 Å and 4 La at 3.56 Å [distorted cuboctahedron]", "Ga": "1 Ga at 2.50 Å, 2 Mg at 2.68 Å, 2 Al at 2.68 Å and 4 La at 3.33 Å", "Al": "4 Ga at 2.68 Å, 4 Mg at 3.08 Å and 4 La at 3.56 Å [distorted cuboctahedron]"}, "lowest_mixture_of_other_formulas": [{"formula": "LaGa2Al", "space_group": "C2/m", "share_of_atoms": 0.533, "formation_energy_eV_per_atom": -0.667, "structure_is_by_analogy": true}, {"formula": "LaMg2Ga2", "space_group": "I4/mmm", "share_of_atoms": 0.222, "formation_energy_eV_per_atom": -0.523, "structure_is_from": "OQMD"}, {"formula": "Mg5Ga2", "space_group": "Ibam", "share_of_atoms": 0.156, "formation_energy_eV_per_atom": -0.142, "structure_is_from": "the Materials Project"}, {"formula": "LaAl3", "space_group": "P6_3/mmc", "share_of_atoms": 0.089, "formation_energy_eV_per_atom": -0.481, "structure_is_from": "the Materials Project"}], "energy_above_that_mixture_meV_per_atom": -16}, "notes_on_the_results": {"notes": ["The formation energy is relative to double hcp La, hcp Mg, α-Ga and fcc Al.", "The relaxed crystal is itself among the listed phases, one from OQMD.", "No lower state came from starting with parallel or opposed spins."]}, "run_times": {"relaxation_and_ground_state": ["The learned potential PET-MAD, first guess at the structure, which DFT may not use (5 atoms): 13 s on 4 vCPUs (Intel Xeon).", "r²SCAN single point, 7 runs: from 5 s (5 atoms, 288 k-points, light settings) to 16 s (10 atoms, 144 k-points, spin-polarised, light settings) on 4 vCPUs (AMD EPYC), summing to 77 s.", "r²SCAN single point (10 atoms, 144 k-points, spin-polarised, light settings): 9 s on 16 vCPUs (AMD EPYC).", "r²SCAN relaxation (5 atoms, 400 k-points, 5 steps): 13 s on 4 vCPUs (AMD EPYC).", "r²SCAN single point with band energies (5 atoms, 400 k-points, bands at 184 k-points): 12 s on 4 vCPUs (AMD EPYC).", "Together these used 10 vCPU-minutes."]}}